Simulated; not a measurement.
{"guest": "W", "face": "NiAl(100)", "about": "W in place of Ni, from the face inwards. That bears on whether it gathers at the face of a growing film of NiAl, or is buried in it. The face was cut from the crystal with a = 2.88 Å, with Al outermost.", "method": "Plane-wave PAW DFT in VASP 6.6.1, with its usual datasets at 450 eV. rev-vdW-DF2 made the structures, from the proposals of the learned potential PET-MAD. RPBE, BEEF-vdW and r²SCAN+rVV10 are single points on those, with all lengths scaled to each one's own lattice. The face is an ideal one, in a small cell with no other defect, and energies are electronic unless they say otherwise. The slab is Al40Ni32, 11.5 Å thick with its lowest 24 atoms held, in a cell of 0.66 nm² by 25 Å. Its k-mesh is 3×3 for structures and 4×4 shifted for energies, which are extrapolated from a Gaussian smearing of 0.2 eV, and have a dipole correction. The slab's runs have no spin, and each state was tested for a magnet from one start in rev-vdW-DF2. Against rev-vdW-DF2's, lengths are +1.3% in RPBE, +0.7% in BEEF-vdW, -0.7% in r²SCAN+rVV10. The guest is counted from solid W, and the atom that it replaces from ferromagnetic solid Ni, which needn't be in equilibrium with this compound.", "search": "One Ni atom was replaced in each of 2 of its planes. At each site, PET-MAD relaxed 32 starts up to 1.5 Å off the site, and DFT the lowest one or two that stayed within 2.4 Å of it and left the other atoms on theirs. Any structure in which whole planes of the film had slid was set aside, even if lower, since these values are for the unfaulted film. The guest may be lower between the atoms, on top of the face, or where a neighbour has filled the site, none of which is sought here, and nor is any barrier.", "known_errors": ["Our check against measurements, mostly quoted ones, had only lone atoms in pure metals, with no halogen and only two on a lattice site. It added the interstitials' zero-point energies. For the deepest H's energy against the enthalpy of solution in the bulk, in 14 cases (H), rev-vdW-DF2 was off by a mean 0.11 eV (24% of their mean size), and by 21% in the changes between them, which met our mark. The first figure is 42% in RPBE, 52% in BEEF-vdW and 23% in r²SCAN+rVV10. For the face's state against the deepest, beside the enthalpy of segregation, in 15 cases (C, S, Si and H), rev-vdW-DF2 was off by a mean 0.29 eV (23% of their mean size), and by 56% in the changes between them, which missed our mark. The first figure is 25% in RPBE, 25% in BEEF-vdW and 30% in r²SCAN+rVV10. Those on a lattice site were off by 0.70 eV (50%) and 0.75 eV (79%), against measurements that we had marked beforehand as weak.", "In random samples, the differences between a case's states and tops moved by a mean 0.01 eV (1% of their mean size) and at most 0.10 eV, in 174 cases, with two more k-points each way in rev-vdW-DF2. Lone atoms' formation energies then moved by a mean 0.01 eV (1% of their mean size) and at most 0.14 eV, in 171 cases. The Bader charges' grid wasn't tested.", "Our DFT code, a second code with its own datasets, differed on the energies between states and tops by a mean 0.02 eV (1% of their mean size) and at most 0.14 eV, in 122 cases, and in r²SCAN+rVV10 by a mean 0.02 eV (1% of their mean size) and at most 0.15 eV, in 122 cases. It didn't repeat the formation energies.", "On lattice sites, a larger slab moved those differences in rev-vdW-DF2 by a mean 0.11 eV (13% of their mean size) and at most 0.53 eV, in 18 cases, and the formation energies by a mean 0.09 eV (5% of their mean size) and at most 0.59 eV, in 20 cases.", "Between the atoms, a larger slab moved those differences in rev-vdW-DF2 by a mean 0.08 eV (4% of their mean size) and at most 0.37 eV, in 9 cases, and the formation energies by a mean 0.05 eV (4% of their mean size) and at most 0.20 eV, in 9 cases.", "With three times the starts, on the same potential, 1 of 119 states and 1 of 15 tops were new or over 0.05 eV lower."], "sites": [{"site_under_the_outermost_atoms_Å": 1.4, "the_guest_lies": "in the site", "formation_energy_eV": {"rev-vdW-DF2": 1.81, "RPBE": 1.71, "BEEF-vdW": 1.77, "r²SCAN+rVV10": 1.92, "range": "0.21 eV, 12% of their mean size", "signs": "agree"}, "energy_over_that_at_4.3_Å_eV": {"rev-vdW-DF2": -0.78, "RPBE": -0.77, "BEEF-vdW": -0.78, "r²SCAN+rVV10": -0.89, "range": "0.12 eV, 15% of their mean size", "signs": "agree"}, "in_rev-vdW-DF2": {"move_off_the_site_Å": 0.21, "height_over_the_clean_face's_outermost_atoms_Å": -1.15, "nearest_neighbours_Å": {"Al": [2.52, 2.52, 2.52, 2.52, 2.66, 2.66, 2.66, 2.66], "Ni": [2.93, 2.93, 2.93, 2.93]}, "bader_charge_e": -2.68, "largest_move_of_a_film_atom_Å": 0.19, "it_and_its_neighbours_Å": "W 0.00 0.00 -1.15; Al 0.00 2.19 0.09; Al -2.19 0.00 0.09; Al 0.00 -2.19 0.09; Al 2.19 0.00 0.09; Al 2.05 0.00 -2.84; Al -2.05 0.00 -2.84; Al 0.00 2.05 -2.84; Al 0.00 -2.05 -2.84; Ni 2.07 -2.07 -1.38; Ni -2.07 -2.07 -1.38; Ni 2.07 2.07 -1.38; Ni -2.07 2.07 -1.38"}}, {"site_under_the_outermost_atoms_Å": 4.3, "the_guest_lies": "in the site", "formation_energy_eV": {"rev-vdW-DF2": 2.6, "RPBE": 2.49, "BEEF-vdW": 2.55, "r²SCAN+rVV10": 2.81, "range": "0.32 eV, 12% of their mean size", "signs": "agree"}, "in_rev-vdW-DF2": {"move_off_the_site_Å": 0.08, "height_over_the_clean_face's_outermost_atoms_Å": -4.22, "nearest_neighbours_Å": {"Al": [2.57, 2.57, 2.57, 2.57, 2.58, 2.58, 2.58, 2.58], "Ni": [2.9, 2.9, 2.9, 2.9, 2.93, 2.96]}, "bader_charge_e": -2.68, "largest_move_of_a_film_atom_Å": 0.16, "it_and_its_neighbours_Å": "W 0.00 0.00 -4.22; Al -2.09 0.00 -2.72; Al 0.00 -2.09 -2.72; Al 2.09 0.00 -2.72; Al 0.00 2.09 -2.72; Al -2.08 0.00 -5.74; Al 0.00 -2.08 -5.74; Al 0.00 2.08 -5.74; Al 2.08 0.00 -5.74; Ni 2.05 2.05 -4.25; Ni -2.05 2.05 -4.25; Ni 2.05 -2.05 -4.25; Ni -2.05 -2.05 -4.25; Ni 0.00 0.00 -7.15; Ni 0.00 0.00 -1.27"}}], "doubts": ["Some of these results are doubtful; see the notes after them."], "notes_on_the_results": {"doubts": ["The clean slab may be a magnet, as its test with spin gave no usable energy."]}, "run_times": ["rev-vdW-DF2 single points on a crystal at several volumes in VASP, 3 runs (1 to 2 atoms): 356 to 403 s each on 16 vCPUs (AMD EPYC).", "RPBE single points on a crystal at several volumes in VASP, 3 runs (1 to 2 atoms): 21 to 41 s each on 16 vCPUs (AMD EPYC).", "BEEF-vdW single points on a crystal at several volumes in VASP, 3 runs (1 to 2 atoms): 228 to 385 s each on 16 vCPUs (AMD EPYC, Intel Xeon).", "r²SCAN+rVV10 single points on a crystal at several volumes in VASP, 3 runs (1 to 2 atoms): 86 to 106 s each on 16 vCPUs (AMD EPYC).", "a search with the learned potential PET-MAD, 3 runs (72 atoms): 48 to 64 s each on 16 vCPUs (AMD EPYC, Intel Xeon).", "rev-vdW-DF2 relaxation of a slab in VASP, with the learned potential PET-MAD choosing the steps, 4 runs (72 atoms): 341 to 639 s each on 16 vCPUs (AMD EPYC, Intel Xeon).", "rev-vdW-DF2 single point on a slab in VASP, with Bader's charges by critic2, 3 runs (72 atoms): 316 to 515 s each on 16 vCPUs (Intel Xeon).", "RPBE, BEEF-vdW and r²SCAN+rVV10 single points on a slab in VASP, 3 runs (72 atoms): 1,596 to 3,597 s each on 16 vCPUs (AMD EPYC, Intel Xeon).", "rev-vdW-DF2 test for spin in VASP, 3 runs (72 atoms): 5,121 to 8,517 s each on 16 vCPUs (AMD EPYC, Intel Xeon)."]}